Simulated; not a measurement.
{"formula": "Sc2RuRh", "space_group": "Fm-3m", "property": "plasma frequency and Fermi velocity", "method": {"name": "r²SCAN", "program": "The DFT code and BoltzTraP2 26.3.1", "known_error": "In our tests on 28 metals, its plasma frequencies missed the measured ones by 13% in the median and were mostly too high, most of all in the magnets Fe and FeSn, at 1.7 and 2.6 times the measured."}, "notes": ["BoltzTraP2 interpolated the bands from 256 irreducible k-points. The sums over the Fermi surface are at 300 K, without spin–orbit coupling. The plasma frequency is Drude's, unscreened. All electrons are taken to have one mean free path λ, which isn't calculated. Correlations that make electrons heavier are left out."], "structure": {"cell": {"a": 6.396}, "sites": [["Sc", "8c", 0.25, 0.25, 0.25], ["Ru", "4a", 0, 0, 0], ["Rh", "4b", 0.5, 0.5, 0.5]], "relaxed_in": "r²SCAN", "starting_structure": "a calculated one from the Materials Project"}, "values": {"plasma_frequency_eV": 6.46, "rms_fermi_velocity_1e5_m_per_s": 7.61, "resistivity_times_mean_free_path_1e-16_ohm_m2": 9.28}, "ground_state": {"method": "r²SCAN", "program": "dft", "energy_above_hull_meV_per_atom": 0, "magnetic_order": "none"}, "notes_on_the_results": {"notes": ["On their own k-mesh, these sums have 0.45 states per eV and atom at the Fermi level."]}, "run_times": {"this_property": ["r²SCAN single point with band energies, 5 runs (4 atoms, 9×9×9 k-mesh): from 8 s (bands at 47 k-points) to 13 s (bands at 320 k-points) on 4 vCPUs, summing to 54 s.", "BoltzTraP2, band interpolation and Boltzmann transport, 3 runs (4 atoms, 3 bands): from 6 s (120 irreducible k-points) to 10 s (256 irreducible k-points) on 4 vCPUs (AMD EPYC), summing to 23 s.", "Together these used 5.1 vCPU-minutes."]}}